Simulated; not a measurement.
{"formula": "La2CoO4", "space_group": "I4/mmm", "property": "band gap and magnetic moments under pressure", "method": {"name": "r²SCAN+U (U = 2.3 eV on Co), from cells of slightly less and more volume with the shape and atoms relaxed, at 0 K", "program": "dft", "known_error": "In our tests of r²SCAN on nine mostly stiff crystals without moments, the gap's dE/d ln V was on average 1.0 eV from the measured one and its dE/dP 7 meV per GPa, though a soft crystal's error per GPa can be many times that, and those tests say nothing of a magnet's slopes."}, "notes": ["The remaining notes are on the crystal's structure and ground state.", "A real form can lie above another if it is made at high pressure or temperature. DFT can also misrank two forms, as r²SCAN puts rutile above anatase, and hcp Co above bcc.", "In our tests on oxides, the gap in r²SCAN with a U missed measured ones by 0.5 eV on average, and was about as often too wide as too narrow.", "r²SCAN+U can choose the wrong magnetic order, or give one to a crystal that really has none."], "caution": "The crystal's structure or ground state is in some doubt; see the notes after the results.", "structure": {"cell": {"a": 3.885, "c": 12.712}, "sites": [["La", "4e", 0, 0, 0.3623], ["Co", "2a", 0, 0, 0], ["O", "4c", 0, 0.5, 0], ["O", "4e", 0, 0, 0.1811]], "relaxed_in": "r²SCAN+U (U = 2.3 eV on Co)", "starting_structure": "a calculated one from the Materials Project"}, "values": {"gap_slope_with_pressure_meV_per_GPa": -39.4, "gap_slope_with_log_volume_eV": 6.08, "least_direct_gap_slope_with_log_volume_eV": 4.3, "log_moment_slope_with_log_volume": 0.12, "hydrostatic_bulk_modulus_GPa": 154}, "ground_state": {"method": "r²SCAN+U", "program": "dft", "energy_above_hull_meV_per_atom": 26, "band_gap_eV": 1.38, "magnetic_order": "antiferromagnetic"}, "notes_on_the_results": {"notes": ["With 2% less and more volume (steps of 0.02 in ln V), and the shape and atoms relaxed, in the same magnetic order, the pressure changes by +3.23 and −2.94 GPa, which is a bulk modulus of 154 GPa. Each 1% of volume changes a by 0.36% and c by 0.28%.", "The r²SCAN+U gap changes by −124 meV when squeezed and by +119 meV when stretched, so dE/d ln V is 6.08 eV and dE/dP is −39.4 meV per GPa.", "The least direct gap changes by −86 meV when squeezed and by +86 meV when stretched, so its dE/d ln V is 4.30 eV and its dE/dP is −27.9 meV per GPa.", "The integral of the spin density's size, which is 0.40 μB per atom, changes by −0.24% when squeezed and by +0.23% when stretched, so d ln m/d ln V is 0.12.", "The remaining notes are on the crystal's structure and ground state.", "Another structure of this formula, one from the Materials Project in space group Cmce, lies 13 meV per atom below the crystal."]}, "run_times": {"this_property": ["r²SCAN+U relaxation in a fixed cell, 6 runs (14 atoms, 200 k-points, spin-polarised): from 14 s (1 step) to 26 s (3 steps) on 16 vCPUs (AMD EPYC), summing to 2.2 min.", "r²SCAN+U single point with band energies, 3 runs (14 atoms, 200 k-points, bands at 47 k-points, spin-polarised): 14 to 19 s each on 16 vCPUs (AMD EPYC), summing to 50 s.", "Together these used 48 vCPU-minutes."]}}